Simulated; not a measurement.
{"formula": "Mn6BP", "space_group": "C2", "property": "magnetic ground state among collinear orders", "method": {"name": "r²SCAN", "program": "dft", "known_error": "On metals of V to Ni other than oxides and halides in our tests, it told rightly whether a magnet has a net moment or is an antiferromagnet in 82 of 96, made strong magnets' net moments 14% too large on average, and gave moments to 13 of 22 that have no magnetic order. Its competing phases and elements may have used any of our builds. Put on one zero, their energies agreed within 0.13 meV per atom in nine of ten, but about one magnetic run in fifty ended in another state."}, "notes": ["The moments are spins alone, and a site's is that within a sphere whose radius is about 0.4 of its atom's shortest bond.", "A label such as Mn1 counts that element's sites, in the structure's order.", "Plain r²SCAN's moments in the antiferromagnetic metals that we tested were about right where the measured ones are large, but 1 to 2 μB too high where those are about 2 μB or less. Plain r²SCAN also gives moments, small or large, to many metals that have no magnetic order.", "r²SCAN's large moments on Mn made several metals' volumes over 5% too large in our tests."], "caution": "Some of these results are doubtful; see the notes after them.", "structure": {"cell": {"a": 12.853, "b": 4.452, "c": 8.982, "beta": 133.79}, "sites": [["Mn", "4c", 0.0326, 0, 0.3899], ["Mn", "4c", 0.0749, 0.239, 0.9557], ["Mn", "4c", 0.104, 0.7586, 0.1921], ["Mn", "4c", 0.1316, 0.4891, 0.657], ["Mn", "4c", 0.163, 0.7383, 0.9453], ["Mn", "4c", 0.2126, 0.2596, 0.3886], ["B", "4c", 0.047, 0.5127, 0.3452], ["P", "4c", 0.2039, 0.99, 0.7524]], "relaxed_in": "r²SCAN", "starting_structure": "a calculated one from the Materials Project"}, "values": {"magnetic_order": "antiferromagnetic", "kind_of_order_is_decided_in_this_method": true, "net_moment_μB_per_formula_unit": 0.0, "site_moments_μB": {"Mn1": [2.37, -2.37], "Mn2": [3.28, -3.28], "Mn3": [3.16, -3.16], "Mn4": [2.74, -2.74], "Mn5": [2.26, -2.26], "Mn6": [2.75, -2.75], "B": [0.09, -0.09]}, "list_of_orders": [{"order": "the ground state's order (spins opposed in all of the Mn4–Mn4 pairs at 2.49 Å, none of the Mn1–Mn5 pairs at 2.50 Å, all of the bridged Mn2–Mn5 pairs at 2.53 Å, all of the bridged Mn3–Mn6 pairs at 2.57 Å, all of the Mn4–Mn5 pairs at 2.58 Å and none of the Mn1–Mn6 pairs at 2.59 Å)", "energy_meV_per_magnetic_atom": -142}, {"order": "spins opposed in all of the Mn4–Mn4 pairs at 2.49 Å, none of the Mn1–Mn5 pairs at 2.50 Å, all of the bridged Mn2–Mn5 pairs at 2.53 Å, all of the bridged Mn3–Mn6 pairs at 2.57 Å, half of the Mn4–Mn5 pairs at 2.58 Å and none of the Mn1–Mn6 pairs at 2.59 Å", "energy_meV_per_magnetic_atom": -112}, {"order": "spins opposed in all of the Mn4–Mn4 pairs at 2.49 Å, none of the Mn1–Mn5 pairs at 2.50 Å, all of the bridged Mn2–Mn5 pairs at 2.53 Å, none of the bridged Mn3–Mn6 pairs at 2.57 Å, all of the Mn4–Mn5 pairs at 2.58 Å and none of the Mn1–Mn6 pairs at 2.59 Å", "energy_meV_per_magnetic_atom": -105}, {"order": "parallel spins", "energy_meV_per_magnetic_atom": 0}]}, "ground_state": {"method": "r²SCAN", "program": "dft", "energy_above_hull_meV_per_atom": 69}, "notes_on_the_results": {"notes": ["By their coarse meshes of k-points, the list's energies can be several meV off.", "Spins are opposed in all of the Mn4–Mn4 pairs at 2.49 Å and in none of the Mn1–Mn5 pairs at 2.50 Å.", "This is the lowest state found from 66 collinear starts. The list's distances and energies, per Mn, are from rougher runs with fewer k-points, on one structure close to the final one. With the two compared states relaxed and with the full k-points, this state lies 56 meV per Mn below the state that parallel spins led to. Some spins of a parallel start turned over by themselves, so there is no relaxed parallel state to compare with. The list leaves out further states, from −100 up."]}}